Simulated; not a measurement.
{"formula": "Fe2IrGa", "space_group": "P4/mmm", "property": "magnetic moments under pressure", "method": {"name": "r²SCAN, from cells of slightly less and more volume with the shape and atoms relaxed, at 0 K", "program": "dft", "known_error": "In our tests of r²SCAN on three strongly magnetic metals, the net moment's fall with pressure was within 12% of the measured one in two of them, but three times too small in YFe₂, and in 29 crystals whose d ln m/d ln V was 1 or more, another meta-GGA found no magnetic order in half, and typically differed by a factor of two in the rest."}, "notes": ["The values leave out spin–orbit coupling.", "The remaining notes are on the crystal's structure and ground state.", "r²SCAN puts the magnetic metals Cr, Fe and Co too low in energy beside many of their compounds, so one that has been made can seem unstable, most of all where that element is among its competing phases.", "r²SCAN can give a metal moments that are too large, or that the real one lacks, and can choose the wrong order."], "caution": "The crystal's structure or ground state is in some doubt; see the notes after the results.", "structure": {"cell": {"a": 3.67, "c": 3.907}, "sites": [["Fe", "2e", 0, 0.5, 0.5], ["Ir", "1a", 0, 0, 0], ["Ga", "1c", 0.5, 0.5, 0]], "relaxed_in": "r²SCAN", "starting_structure": "a calculated one from the Alexandria database"}, "values": {"log_moment_slope_with_log_volume": 0.39, "hydrostatic_bulk_modulus_GPa": 204}, "ground_state": {"method": "r²SCAN", "program": "dft", "energy_above_hull_meV_per_atom": 36, "magnetic_order": "ferromagnetic"}, "notes_on_the_results": {"notes": ["With 2% less and more volume (steps of 0.02 in ln V), and the shape and atoms relaxed, in the same magnetic order, the pressure changes by +4.28 and −3.89 GPa, which is a bulk modulus of 204 GPa. Each 1% of volume changes a by 0.33% and c by 0.34%.", "The integral of the spin density's size, which is 1.69 μB per atom, changes by −0.78% when squeezed and by +0.78% when stretched, so d ln m/d ln V is 0.39. The net moment changes by −0.025 and +0.026 μB per formula unit.", "The remaining notes are on the crystal's structure and ground state.", "Another structure of this formula, one from OQMD in space group F-43m, lies 15 meV per atom below the crystal."]}, "run_times": {"this_property": ["r²SCAN relaxation in a fixed cell, 7 runs (4 atoms, 3,888 k-points, spin-polarised, 1 step): 11 to 18 s each on 16 vCPUs (Intel Xeon), summing to 99 s."]}}